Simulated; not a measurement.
{"property": "hyperfine couplings of a paramagnetic defect, as ESR and ENDOR would see them", "host": "4H-SiC", "formula": "SiC", "defect": "Be on a site of Si next to Ti on a site of Si", "symbol": "Be_Si–Ti_Si", "charge": -1, "spin_S": "1/2", "lies_on": "the hexagonal site of Si and the quasi-cubic site of Si", "method": "Every coupling is calculated by DFT, and not measured, in the plane-wave PAW program VASP 6.6.1 (a patched build), with the tensors as in Szász, Hornos, Marsman and Gali (Phys. Rev. B 88, 075202). Each is under its method's name: the screened hybrid HSE06; DD-PBE0, an unscreened hybrid with a share of 1/ε∞ = 0.151 of exact exchange (with ε∞ from r²SCAN in our DFT code); the meta-GGA r²SCAN; or the GGA PBEsol. With less exact exchange a trapped carrier tends to spread further. The cell has 160 sites, on r²SCAN's lattice from our DFT code, with the Γ point alone, a cutoff of 400 eV and the PAW files Be_sv, C, Si_GW and Ti_sv. The starting structure and the spin came from an earlier search over sites, shapes and spins, in r²SCAN and HSE06 in our DFT code. HSE06 relaxed it at that spin, aiming at forces under 0.05 eV/Å. Each method was then made self-consistent at that one structure and spin, from HSE06's orbitals. To show the one k-point's error, which is probably smaller in the hybrids, PBEsol was also run on a 2×2×2 Monkhorst–Pack mesh. The contact term includes VASP's perturbative term for the core's polarisation at C and Ti, which VASP finds with a GGA's potential in every method. It leaves out the frozen core's polarisation at Si. The calculation is scalar-relativistic, with no spin–orbit coupling, and so has no g shift and no orbital term. It has no vibrations either. Nuclear spins, moments and abundances are from EasySpin's table, after Stone (IAEA INDC(NDS)-0658 and 0650).", "lab_check": "For nuclei other than transition-metal guests' own, the method passed its check against 73 measured couplings of 45 centres: HSE06's median error in a coupling's size was 7%, with 65 within 30%. DD-PBE0's was 7%, r²SCAN's 10% and PBEsol's 19%. HSE06's median error in 16 measured quadrupole couplings' sizes was 8%, and 58 of 71 centres had the point group of their source's model. Signs weren't checked, and many of the measured values were read from abstracts or from others' tables. Another 8 measured centres have no finished calculation.", "known_error": "In tests in HSE06 on a few centres, the largest coupling of the atom with the most spin changed by up to 7% in a cell twice as large (5 centres, in SiC, AlN, Si₃N₄ and HfO₂), by up to 3% with a higher cutoff and finer grids (9 centres), and by under 1% when relaxed further (10). In the first two of those tests, weaker couplings changed by up to 11% and 6%. All of those were at the Γ point. For five more centres in smaller cells of InGaZnO₄, In₂O₃ and ZnO, three of them at a mean-value point, the higher cutoff and finer grids changed none by over 4%. In narrower gaps the spin reaches further, and the errors are larger: for Se⁺ in Si, in PBEsol, 512 sites on a mesh changed the nearest Si's coupling by about 20%, and a weaker one by over a factor of two. Each PAW file was tested on a few small radicals or free ions, against all-electron X2C in PySCF in the same functional, with the coupling's operator by our own code. Each isotope below has VASP's error in a for the worst test with s-like spin, and for the worst with pure p or d spin, whose a comes from polarisation alone, where there was such a test. Those errors are percentages of the all-electron HSE06 value, and a positive one lies on the side away from zero. With p or d spin, much of r²SCAN's and PBEsol's difference from HSE06 in a is this error in the core's treatment, so b and the atoms' spins compare the functionals more fairly. The field gradients weren't tested in that way. Quadrupole couplings of B, Zn, Ga, Ge and In may be somewhat off. Searching 61 defects again, with three times the random moves, found a lower state at 7 of their 183 stable charges (4%).", "definitions": "Couplings are for H = S·A·I, with the state's whole spin S, and include the sign of the isotope's magnetic moment. The isotropic part a is the contact term. The axial part b is half of the dipolar principal value of largest size, so an axial tensor has a + 2b along its axis and a − b across it. At g = 2, 28.0 MHz splits a line by 1 mT. Vzz is the electric field gradient's principal value of largest size, and η is |Vxx − Vyy|/|Vzz|. In the methods other than HSE06, b and Vzz are from the principal values whose axes lie nearest to HSE06's. An atom's spin is the net spin, in electrons, of all the space that is nearer to it than to any other atom, so a vacancy's is shared among its neighbours. The parts by angular momentum are those within its PAW sphere, which misses much of a diffuse orbital and can take in some of a neighbour's. Places are in Å from the defect's middle. They and the axes are in the Cartesian frame of the primitive cell below. A small v is a vacancy.", "notes": ["The quadrupole coupling of Be may be somewhat too large, through its PAW file.", "In r²SCAN the a of Be is a little rough. "], "structure_in_HSE06": {"in_words": "One Be lies on a 4-fold site of Si, with 4 C at 1.82 to 2.25 Å. One Ti lies on a 4-fold site of Si, with 4 C at 1.95 to 2.06 Å. Those two atoms are 2.87 Å apart.", "atoms_as_element_x_y_z_spin": ["Be 0.77 0.33 -1.16 0.06", "Ti -0.77 -0.33 1.16 0.01", "C 2.30 -0.35 -1.86 0.05", "C 0.86 0.60 0.64 0.04", "C -0.81 -0.35 -1.82 0.03", "C -2.44 0.61 0.62 0.00", "C -0.78 -2.26 0.62 0.00", "C -0.79 -0.35 3.23 0.00", "C 0.75 2.46 -1.91 0.56"]}, "spin_on_all_atoms_by_element": {"HSE06": {"Be": 0.06, "C": 0.89, "Si": 0.04, "Ti": 0.01}, "DD-PBE0": {"Be": 0.05, "C": 0.88, "Si": 0.05, "Ti": 0.02}, "r²SCAN": {"Be": 0.05, "C": 0.9, "Si": 0.04, "Ti": 0.02}, "PBEsol": {"Be": 0.05, "C": 0.86, "Si": 0.07, "Ti": 0.02}, "PBEsol on the mesh": {"Be": 0.05, "C": 0.84, "Si": 0.08, "Ti": 0.03}}, "isotopes": {"⁹Be": {"I": "3/2", "γ/2π_MHz/T": -5.983, "Q_barn": 0.0529, "natural_abundance_percent": 100.0, "tests_on_radicals": {"with s-like spin": {"all_electron_a_in_HSE06_MHz": -180, "VASP's_error_percent": {"HSE06": 0, "r²SCAN": -8, "PBEsol": 1}}, "VASP's_error_in_b_in_HSE06_percent": -4}}, "⁴⁷Ti": {"I": "5/2", "γ/2π_MHz/T": -2.404, "Q_barn": 0.302, "natural_abundance_percent": 7.44, "tests_on_radicals": {"with pure d spin": {"all_electron_a_in_HSE06_MHz": 54.8, "VASP's_error_percent": {"HSE06": 21, "r²SCAN": -7}}, "with s-like spin": {"all_electron_a_in_HSE06_MHz": -40.1, "VASP's_error_percent": {"HSE06": -18, "r²SCAN": 28, "PBEsol": -20}}, "VASP's_error_in_b_in_HSE06_percent": 6}}, "¹³C": {"I": "1/2", "γ/2π_MHz/T": 10.708, "natural_abundance_percent": 1.07, "tests_on_radicals": {"with s-like spin": {"all_electron_a_in_HSE06_MHz": 288, "VASP's_error_percent": {"HSE06": 1, "r²SCAN": 9, "PBEsol": 5}}, "with pure p spin": {"all_electron_a_in_HSE06_MHz": 83.2, "VASP's_error_percent": {"HSE06": 5, "r²SCAN": 40, "PBEsol": 19}}, "VASP's_error_in_b_in_HSE06_percent": 3}}, "²⁹Si": {"I": "1/2", "γ/2π_MHz/T": -8.465, "natural_abundance_percent": 4.6832, "tests_on_radicals": {"with s-like spin": {"all_electron_a_in_HSE06_MHz": -416, "VASP's_error_percent": {"HSE06": 1, "r²SCAN": -5, "PBEsol": 2}}, "with pure p spin": {"all_electron_a_in_HSE06_MHz": -145, "VASP's_error_percent": {"HSE06": 3, "r²SCAN": -15, "PBEsol": 8}}, "VASP's_error_in_b_in_HSE06_percent": -1}}}, "about_the_shells": "No symmetry was imposed on the runs. The approximate point group has those of the crystal's operations that keep the nearby atoms within 0.07 Å (0.2 Å in a flexible network, if its bonds match), and the main spins and their couplings within 15%, in HSE06 or on a mesh if one was run. Spins and tensors are averaged over it, since the supercell and its k-point often have less symmetry than the defect. Where they split like nuclei by more than that, the group found is too low. A shell is the nuclei of one element that lie about as far from the defect's middle and whose principal values match within about 5% of the largest, by symmetry or by chance. Its values are their mean, and its place, neighbours and axis are those of one of them. Only the defect's own atoms, those with the most spin and the most strongly coupled are given, and none that lies nearly as close to the defect's image in the next cell. The values are for one frozen structure, whose spin can be gathered on fewer atoms than ESR finds. A real centre that hops or tunnels between like distortions shows their average, and one on another of the host's sites may differ.", "approximate_point_group": "C1", "shells": [{"nucleus": "⁹Be", "count": 1, "role": "the defect's own", "place_Å": "0.77 0.33 -1.16", "from_the_nearest_atom_with_the_most_spin_Å": 2.25, "neighbours": "3 C at 1.82 to 1.84 Å", "spin_on_each_atom": {"HSE06": 0.055, "DD-PBE0": 0.053, "r²SCAN": 0.048, "PBEsol": 0.049, "PBEsol on the mesh": 0.051}, "spin_in_its_sphere_in_HSE06": {"s": -0.002, "p": 0.021}, "isotropic_a_MHz": {"HSE06": 3.51, "DD-PBE0": 2.52, "r²SCAN": 4.15, "PBEsol": 0.44, "PBEsol on the mesh": 0.49}, "axial_b_MHz": {"HSE06": -1.52, "DD-PBE0": -1.41, "r²SCAN": -1.4, "PBEsol": -1.14, "PBEsol on the mesh": -1.16}, "principal_values_in_HSE06_MHz": [5.09, 4.96, 0.47], "axis_of_b_in_HSE06": "-0.07 0.95 -0.32", "quadrupole_coupling_eQVzz/h_MHz": {"HSE06": 1.61, "DD-PBE0": 1.55, "r²SCAN": 1.53, "PBEsol": 1.39, "PBEsol on the mesh": 1.4}, "η_in_HSE06": 0.11}, {"nucleus": "⁴⁷Ti", "count": 1, "role": "the defect's own", "place_Å": "-0.77 -0.33 1.16", "from_the_nearest_atom_with_the_most_spin_Å": 4.42, "neighbours": "4 C at 1.95 to 2.06 Å", "spin_on_each_atom": {"HSE06": 0.014, "DD-PBE0": 0.016, "r²SCAN": 0.016, "PBEsol": 0.021, "PBEsol on the mesh": 0.029}, "spin_in_its_sphere_in_HSE06": {"p": 0.001, "d": 0.013}, "isotropic_a_MHz": {"HSE06": -0.11, "DD-PBE0": -0.11, "r²SCAN": -0.6, "PBEsol": -0.24, "PBEsol on the mesh": -0.42}, "core's_part_of_a_in_HSE06_MHz": 0.71, "axial_b_MHz": {"HSE06": -0.52, "DD-PBE0": -0.58, "r²SCAN": -0.6, "PBEsol": -0.72, "PBEsol on the mesh": -1.04}, "principal_values_in_HSE06_MHz": [-1.15, 0.45, 0.38], "axis_of_b_in_HSE06": "0.95 0.10 0.29", "quadrupole_coupling_eQVzz/h_MHz": {"HSE06": 22.2, "DD-PBE0": 22.3, "r²SCAN": 22.0, "PBEsol": 22.3, "PBEsol on the mesh": 21.9}, "η_in_HSE06": 0.53}, {"nucleus": "¹³C", "count": 1, "role": "the one with the most spin in HSE06", "place_Å": "0.75 2.46 -1.91", "neighbours": "3 Si at 1.86 Å", "spin_on_each_atom": {"HSE06": 0.561, "DD-PBE0": 0.522, "r²SCAN": 0.535, "PBEsol": 0.422, "PBEsol on the mesh": 0.427}, "spin_in_its_sphere_in_HSE06": {"s": 0.02, "p": 0.292}, "isotropic_a_MHz": {"HSE06": 72.0, "DD-PBE0": 62.9, "r²SCAN": 108, "PBEsol": 47.7, "PBEsol on the mesh": 49.8}, "core's_part_of_a_in_HSE06_MHz": -59.0, "axial_b_MHz": {"HSE06": 51.6, "DD-PBE0": 48.5, "r²SCAN": 51.0, "PBEsol": 38.8, "PBEsol on the mesh": 39.0}, "principal_values_in_HSE06_MHz": [175, 20.4, 20.4], "axis_of_b_in_HSE06": "-0.03 0.95 -0.31"}, {"nucleus": "²⁹Si", "count": 1, "place_Å": "-0.81 3.19 -1.22", "from_the_nearest_atom_with_the_most_spin_Å": 1.86, "neighbours": "4 C at 1.86 to 1.90 Å", "spin_on_each_atom": {"HSE06": 0.005, "DD-PBE0": 0.006, "r²SCAN": 0.003, "PBEsol": 0.009, "PBEsol on the mesh": 0.008}, "spin_in_its_sphere_in_HSE06": {"s": -0.003, "p": -0.005, "d": 0.01}, "isotropic_a_MHz": {"HSE06": 27.5, "DD-PBE0": 24.3, "r²SCAN": 25.6, "PBEsol": 17.4, "PBEsol on the mesh": 15.8}, "axial_b_MHz": {"HSE06": -0.88, "DD-PBE0": -0.88, "r²SCAN": -0.81, "PBEsol": -0.81, "PBEsol on the mesh": -0.41}, "principal_values_in_HSE06_MHz": [29.2, 27.5, 25.7]}, {"nucleus": "²⁹Si", "count": 1, "place_Å": "2.31 3.20 -1.21", "from_the_nearest_atom_with_the_most_spin_Å": 1.86, "neighbours": "4 C at 1.86 to 1.90 Å", "spin_on_each_atom": {"HSE06": 0.004, "DD-PBE0": 0.005, "r²SCAN": 0.002, "PBEsol": 0.007, "PBEsol on the mesh": 0.008}, "spin_in_its_sphere_in_HSE06": {"s": -0.003, "p": -0.007, "d": 0.009}, "isotropic_a_MHz": {"HSE06": 26.1, "DD-PBE0": 23.2, "r²SCAN": 24.9, "PBEsol": 17.1, "PBEsol on the mesh": 17.1}, "axial_b_MHz": {"HSE06": 0.71, "DD-PBE0": 0.57, "r²SCAN": 0.63, "PBEsol": 0.21, "PBEsol on the mesh": 0.25}, "principal_values_in_HSE06_MHz": [27.5, 25.7, 25.0], "axis_of_b_in_HSE06": "-0.07 0.93 -0.35"}, {"nucleus": "²⁹Si", "count": 1, "place_Å": "0.75 2.30 -3.76", "from_the_nearest_atom_with_the_most_spin_Å": 1.86, "neighbours": "4 C at 1.86 to 1.90 Å", "spin_on_each_atom": {"HSE06": 0.005, "DD-PBE0": 0.005, "r²SCAN": 0.002, "PBEsol": 0.008, "PBEsol on the mesh": 0.009}, "spin_in_its_sphere_in_HSE06": {"s": -0.003, "p": -0.007, "d": 0.009}, "isotropic_a_MHz": {"HSE06": 24.4, "DD-PBE0": 21.5, "r²SCAN": 23.1, "PBEsol": 15.7, "PBEsol on the mesh": 15.6}, "axial_b_MHz": {"HSE06": 0.66, "DD-PBE0": 0.52, "r²SCAN": 0.58, "PBEsol": 0.15, "PBEsol on the mesh": 0.23}, "principal_values_in_HSE06_MHz": [25.7, 23.9, 23.5], "axis_of_b_in_HSE06": "-0.01 0.97 -0.24"}, {"nucleus": "¹³C", "count": 1, "place_Å": "-0.79 4.98 -1.86", "from_the_nearest_atom_with_the_most_spin_Å": 2.96, "neighbours": "4 Si at 1.89 to 1.90 Å", "spin_on_each_atom": {"HSE06": 0.056, "DD-PBE0": 0.058, "r²SCAN": 0.058, "PBEsol": 0.059, "PBEsol on the mesh": 0.046}, "spin_in_its_sphere_in_HSE06": {"s": 0.003, "p": 0.034}, "isotropic_a_MHz": {"HSE06": 11.7, "DD-PBE0": 10.1, "r²SCAN": 15.3, "PBEsol": 7.79, "PBEsol on the mesh": 9.81}, "core's_part_of_a_in_HSE06_MHz": -7.0, "axial_b_MHz": {"HSE06": 6.42, "DD-PBE0": 6.61, "r²SCAN": 6.73, "PBEsol": 6.6, "PBEsol on the mesh": 4.89}, "principal_values_in_HSE06_MHz": [24.5, 5.33, 5.14], "axis_of_b_in_HSE06": "-0.30 0.95 -0.13"}, {"nucleus": "¹³C", "count": 1, "place_Å": "2.29 4.98 -1.86", "from_the_nearest_atom_with_the_most_spin_Å": 2.96, "neighbours": "4 Si at 1.88 to 1.90 Å", "spin_on_each_atom": {"HSE06": 0.041, "DD-PBE0": 0.042, "r²SCAN": 0.043, "PBEsol": 0.044, "PBEsol on the mesh": 0.046}, "spin_in_its_sphere_in_HSE06": {"s": 0.003, "p": 0.024}, "isotropic_a_MHz": {"HSE06": 12.6, "DD-PBE0": 11.3, "r²SCAN": 14.6, "PBEsol": 9.13, "PBEsol on the mesh": 10.8}, "core's_part_of_a_in_HSE06_MHz": -4.76, "axial_b_MHz": {"HSE06": 4.55, "DD-PBE0": 4.65, "r²SCAN": 4.84, "PBEsol": 4.73, "PBEsol on the mesh": 4.92}, "principal_values_in_HSE06_MHz": [21.7, 8.17, 7.92], "axis_of_b_in_HSE06": "0.23 0.96 -0.15"}], "agreement_between_methods": {"about": "Each is against HSE06. The overlap is 1 − Σ|s − s′|/Σ(|s| + |s′|) over all atoms, and is 1 where their spins are the same. The counts and the mean are over the shells above that have a principal value of 5 MHz or more in HSE06, and the mean is of the changes' sizes, in the principal value whose axis lies nearest to that of HSE06's largest.", "DD-PBE0": {"overlap_of_the_atoms'_spins": 0.96, "shells_with_the_same_sign_of_a": "7 of 7", "same_strongest_shell": true, "mean_change_in_the_largest_principal_value_percent": 11}, "r²SCAN": {"overlap_of_the_atoms'_spins": 0.96, "shells_with_the_same_sign_of_a": "7 of 7", "same_strongest_shell": true, "mean_change_in_the_largest_principal_value_percent": 11}, "PBEsol": {"overlap_of_the_atoms'_spins": 0.86, "shells_with_the_same_sign_of_a": "7 of 7", "same_strongest_shell": true, "mean_change_in_the_largest_principal_value_percent": 34}}, "host_crystal": {"space_group": "P6_3mc", "primitive_cell_Å": ["3.0779 0.0000 0.0000", "-1.5390 2.6655 0.0000", "0.0000 0.0000 10.0772"], "supercell_matrix": [[0, 4, 0], [2, -1, -1], [-5, -2, 0]], "nearest_image_Å": 12.3}, "run_times": ["a rough start in PBEsol or PBEsol+U, an HSE06 relaxation, and the couplings in HSE06 and then in the three other methods, and in PBEsol on a mesh, in VASP (160 atoms): 5,756 s on 16 vCPUs (AMD EPYC)."]}